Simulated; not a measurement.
{"formula": "BaAu2O4", "space_group": "I4_1/a", "property": "dielectric response", "method": {"name": "r²SCAN perturbation theory, at 0 K", "program": "dft", "known_error": "In our tests against measurements, in r²SCAN, electronic permittivities over 5, in transition metals' compounds, were typically 16% too high (12 crystals), and static ones under 20 in those compounds were 13% off (10, mostly measured at room temperature)."}, "notes": ["The indices and the reflectance, at normal incidence, hold well below the gap and above the vibrations, and the polarisability is by Clausius and Mossotti's relation. A single permittivity is a mean over directions, and the single index and the reflectance follow from the mean electronic permittivity. The principal indices are listed lowest first, and the birefringence is their spread.", "Tensors have x along a and y in the plane of a and b, and a Born tensor is that of the atom at its site's listed position, with a row for each direction of the field.", "The listed frequencies are harmonic, at Γ and transverse, with each degenerate set given once. Stability away from Γ wasn't calculated.", "The values leave out spin–orbit coupling.", "The remaining notes are on the crystal's structure and ground state.", "In our tests on compounds of Rh, Ir, Pd, Pt or Au with oxygen or a halogen, the gap in r²SCAN was typically 30 to 50% narrower than HSE06's, which may itself be too wide."], "structure": {"origin_choice": 2, "cell": {"a": 6.473, "c": 10.268}, "sites": [["Ba", "4a", 0, 0.25, 0.125], ["Au", "8d", 0, 0, 0.5], ["O", "16f", 0.1488, 0.0153, 0.329]], "relaxed_in": "r²SCAN", "starting_structure": "a measured one from the Crystallography Open Database"}, "values": {"static_permittivity": 10.1, "electronic_permittivity": 5.84, "ionic_permittivity": 4.3, "refractive_index": 2.42, "principal_refractive_indices": [2.292, 2.292, 2.647], "birefringence": 0.354, "reflectance_below_the_gap": 0.172, "electronic_polarisability_Å3_per_formula_unit": 15.8, "static_permittivity_tensor": [[9.51, 0, 0], [0, 9.51, 0], [0, 0, 11.4]], "electronic_permittivity_tensor": [[5.25, 0, 0], [0, 5.25, 0], [0, 0, 7.0]], "born_charges_e": [{"site": "Ba", "mean": 2.88, "tensor": [[3.0, -0.03, 0], [0.03, 3.0, 0], [0, 0, 2.62]]}, {"site": "Au", "mean": 1.97, "tensor": [[2.74, 0.8, -0.36], [0.89, 0.49, 0.87], [0.52, 0.36, 2.69]]}, {"site": "O", "mean": -1.7, "tensor": [[-1.41, 0.34, 0.64], [0.28, -1.71, -0.54], [0.61, -0.68, -2.0]]}], "infrared_active_frequencies_cm-1": [88, 101, 112, 117, 143, 189, 310, 318, 540, 557, 606, 611], "permittivity_that_each_adds": [0.69, 1.84, 0.16, 0.03, 0.01, 0.04, 0.33, 0.1, 0.24, 0.02, 0.49, 0.35], "other_optical_frequencies_cm-1": [100, 108, 113, 117, 194, 226, 235, 259, 340, 436, 448, 482, 528, 600, 609, 616, 625], "highest_polar_longitudinal_frequency_cm-1": 669}, "ground_state": {"method": "r²SCAN", "program": "dft", "energy_above_hull_meV_per_atom": 0, "magnetic_order": "none"}, "notes_on_the_results": {"notes": ["Of the 4.30 that the ions add to the mean permittivity, 1.84 comes from the vibration at 101 cm⁻¹ (kinetic energy 70% Ba and 28% Au), 0.69 from that at 88 cm⁻¹ (51% Au and 45% Ba) and 0.49 from that at 606 cm⁻¹ (89% O and 11% Au). The polar vibrations' mean frequency, weighted by what each adds and taken over inverse squares, is 122 cm⁻¹.", "The lowest optical vibration's kinetic energy is 51% Au and 45% Ba, and the highest one's 100% O.", "The structure's symmetry forbids piezoelectricity."]}, "run_times": {"this_property": ["r²SCAN DFPT Γ-point phonons, permittivity and Born charges with their ground state (14 atoms, 75 k-points, 144-point k-mesh for the field's response in a reduced basis): 15 min on 16 vCPUs (AMD EPYC)."]}}